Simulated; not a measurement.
{"material": "V₃Rh on CdZnTe₂(001)", "family": "metallic compounds on III–V and II–VI semiconductors", "design": {"semiconductor": "CdZnTe2", "face": "(001)", "contact": "V3Rh"}, "name": "V₃Rh on CdZnTe₂(001)", "semiconductor": "CdZnTe2", "semiconductor_face": "(001)", "contact": "V3Rh", "contact_structure": "relaxed from COD 1538188", "contact_space_group": "Pm-3n", "spin": "none, so any magnetic order is left out", "terminating_element": null, "segregated_element": null, "method": "Periodic cells of alternating semiconductor and contact, each with two interfaces and its own orientation of the contact, which takes the strain. The learned potential PET-MAD chose each cell's endings and arrangement. Our DFT code then relaxed all but the semiconductor's middle in r²SCAN (PAW, 480 eV). A barrier joins r²SCAN's Fermi level to the bulk's HSE06 band edges through the electrostatic potential in that middle, with spin–orbit coupling in the valence edge. It and the interface energy are means of the cell's two interfaces. The interface energy is against the bulk semiconductor and the strained contact, whose strain energy is the learned potential's, at the chemical potentials given, which are in the middle of any range that is left free, and against the pure element for any added atoms. That with no reservoir has each cell at the potentials that favour it least, of those that the two crystals allow with the difference between the two mixed elements held as given. A relaxation has settled once its forces are under 0.12 eV/Å and the next step promises under 0.03 eV, or once they are under 0.35 eV/Å and two steps have gained under 0.03 eV.", "check_against_measurements": {"summary": "This method failed its comparison with measurements on such contacts. Against 47 published barriers of cleanly laid contacts on III–V crystals, nearly all pure metals and two on an antimony-covered face, it was 0.30 eV off (root mean square), and 0.19 eV too low on average. The difference between two contacts on one crystal was 0.22 eV off, which is worse than the 0.17 eV of predicting none, though the difference between two semiconductors under one metal did beat that. These compounds, the ordered alloys and interface energies are unchecked. So these values are this method's, and aren't known to be a real contact's.", "properties": {}}, "notes": ["with one cell, the barrier is that of the arrangement found, and another search could give a different one", "every interface is clean and at 0 K; the search lets the outer 3 to 4 Å of each crystal mix, which for a reactive metal can take up most or all of the contact, as that may be only 11 Å thick", "the search is short and can miss the lowest arrangement, and the barriers have no image lowering or band bending", "the k-mesh is shifted to leave out the zone's centre, so states at a band's very edge aren't sampled; a negative barrier means that the Fermi level lies in the band, and its size is rough", "VASP supplied the band edges' small steps from the k-mesh to the true extrema, and the spin–orbit shift", "the two mixed elements' chemical potentials differ as the energies of formation of CdTe and ZnTe do, or as nearly as the contact allows", "CdZnTe₂ is an ordered crystal, which stands for the alloy with equal parts", "a parent compound's calculated gap is 0.2 to 0.4 eV too narrow, so this crystal's is probably narrower than the real alloy's", "the comparison with measurements above has no II–VI crystal; in a separate one, electron barriers on ZnS, ZnTe and CdTe were nearly 0.4 eV too low"], "caution": "Some of these results are doubtful; see the notes after them.", "electron_barrier_eV": 1.01, "hole_barrier_eV": 0.47, "hse06_band_gap_eV": 1.48, "interface_energy_J_per_m2": 1.35, "interface_energy_with_no_reservoir_J_per_m2": 1.78, "values_are": "means over the cells", "cells_without_a_result": 0, "barrier_standard_error_eV": 0.14, "barrier_standard_error_is": "from the 0.14 eV by which such a contact's cells usually scatter", "chemical_potentials_against_the_elements_eV": {"Cd": -0.56, "Zn": -0.56, "Te": -0.56, "V": -0.24, "Rh": -0.73}, "cells": [{"contact_face": "(100)", "contact_strains_percent": [-5.9, -5.9], "area_angstrom2": 39.9, "formula": "Cd8Rh14Te18V40Zn7", "electron_barrier_eV": 1.01, "hole_barrier_eV": 0.47, "interface_energy_J_per_m2": 1.35, "k_mesh": [4, 4, 1], "largest_force_eV_per_angstrom": 0.109, "relaxation_settled": true, "thickest_mixed_layer_angstrom": 0.0, "contact_atoms": 54, "contact_atoms_over_3.6_angstrom_from_the_semiconductors": 38, "structure_from_the_learned_potential": {"lattice_angstrom": [[4.468, 4.468, 0.0], [-4.468, 4.468, 0.0], [2.244, 0.009, 42.757]], "species": ["V", "Rh", "V", "Rh", "V", "V", "V", "V", "Rh", "Rh", "V", "V", "V", "V", "Te", "Te", "Cd", "Cd", "Te", "Te", "Zn", "Zn", "Te", "Te", "Cd", "Cd", "Te", "Te", "Zn", "Zn", "Te", "Te", "Cd", "Cd", "Te", "Te", "Zn", "Zn", "Te", "Te", "Cd", "Cd", "Te", "Te", "Zn", "Te", "Te", "Rh", "Rh", "V", "V", "V", "V", "V", "V", "V", "V", "V", "V", "Rh", "Rh", "V", "V", "V", "V", "Rh", "Rh", "V", "V", "V", "V", "V", "V", "V", "V", "Rh", "Rh", "V", "V", "V", "V", "Rh", "Rh", "V", "V", "V", "V"], "cartesian_positions_angstrom": [[-1.098, 6.693, -16.448], [2.234, 4.461, -16.439], [1.105, 2.226, -16.45], [-2.234, 4.46, -16.439], [-1.098, 2.225, -16.447], [1.105, 6.693, -16.45], [0.003, 4.461, -15.192], [-4.465, 4.461, -15.192], [0.004, 6.696, -14.036], [0.004, 2.229, -14.036], [2.238, 3.388, -13.952], [-2.23, 3.388, -13.951], [-2.23, 5.536, -13.945], [2.239, 5.536, -13.945], [-0.002, 4.466, -12.417], [-4.471, 4.465, -12.417], [-2.234, 6.699, -11.17], [-2.232, 2.232, -11.169], [-0.001, 6.701, -9.305], [-0.001, 2.233, -9.302], [0.001, -0.002, -7.839], [0.001, 4.467, -7.838], [2.234, 4.468, -6.376], [-2.234, 4.468, -6.376], [2.234, 2.234, -4.653], [2.234, 6.702, -4.653], [0.0, 6.702, -2.929], [0.0, 2.234, -2.929], [0.0, 0.0, -1.464], [0.0, 4.468, -1.464], [2.234, 4.468, 0.0], [-2.234, 4.468, 0.0], [2.234, 2.234, 1.724], [2.234, 6.702, 1.724], [0.0, 6.702, 3.447], [0.0, 2.234, 3.447], [0.0, 0.0, 4.912], [0.0, 4.468, 4.912], [2.234, 4.468, 6.376], [-2.234, 4.468, 6.376], [2.239, 2.234, 8.113], [2.244, 6.702, 8.11], [0.007, 6.5, 9.851], [0.005, 2.418, 9.857], [0.006, 8.926, 10.502], [2.211, 4.458, 12.414], [-2.197, 4.457, 12.413], [-2.226, 6.693, 13.986], [2.243, 6.694, 13.986], [0.011, 1.05, 14.022], [0.008, 7.868, 14.036], [0.01, 5.519, 14.042], [0.009, 3.399, 14.06], [-2.226, 4.46, 15.215], [2.249, 4.46, 15.215], [-1.123, 6.694, 16.461], [1.148, 6.695, 16.461], [1.148, 2.227, 16.464], [-1.123, 2.227, 16.463], [0.009, 8.931, 16.485], [0.01, 4.463, 16.495], [-2.224, 4.461, 17.713], [2.245, 4.461, 17.713], [0.01, 3.366, 18.937], [0.01, 7.835, 18.933], [2.243, 6.696, 18.924], [-2.224, 6.696, 18.924], [0.01, 5.565, 18.941], [0.01, 1.096, 18.937], [-2.223, 4.463, 20.157], [2.245, 4.463, 20.157], [1.151, 2.23, 21.392], [1.15, 6.698, 21.393], [-1.125, 2.23, 21.392], [-1.125, 6.698, 21.393], [0.01, 4.465, 21.398], [0.01, 8.933, 21.397], [-2.223, 4.465, 22.633], [2.245, 4.465, 22.634], [0.01, 3.371, 23.859], [0.01, 7.839, 23.858], [2.245, 6.7, 23.854], [-2.224, 6.7, 23.854], [0.011, 5.567, 23.86], [0.011, 1.099, 23.86], [-2.223, 4.466, 25.077], [2.245, 4.466, 25.077]]}, "structure_relaxed_in_r2scan": {"lattice_angstrom": [[4.468, 4.468, 0.0], [-4.468, 4.468, 0.0], [2.245, 0.004, 42.829]], "species": ["V", "Rh", "V", "Rh", "V", "V", "V", "V", "Rh", "Rh", "V", "V", "V", "V", "Te", "Te", "Cd", "Cd", "Te", "Te", "Zn", "Zn", "Te", "Te", "Cd", "Cd", "Te", "Te", "Zn", "Zn", "Te", "Te", "Cd", "Cd", "Te", "Te", "Zn", "Zn", "Te", "Te", "Cd", "Cd", "Te", "Te", "Zn", "Te", "Te", "Rh", "Rh", "V", "V", "V", "V", "V", "V", "V", "V", "V", "V", "Rh", "Rh", "V", "V", "V", "V", "Rh", "Rh", "V", "V", "V", "V", "V", "V", "V", "V", "Rh", "Rh", "V", "V", "V", "V", "Rh", "Rh", "V", "V", "V", "V"], "cartesian_positions_angstrom": [[-1.104, 6.693, -16.453], [2.233, 4.459, -16.407], [1.103, 2.226, -16.45], [-2.235, 4.459, -16.406], [-1.104, 2.226, -16.453], [1.103, 6.693, -16.45], [-0.001, 4.46, -15.209], [-4.468, 4.46, -15.209], [-0.002, 6.694, -14.059], [-0.002, 2.226, -14.059], [2.232, 3.365, -13.947], [-2.235, 3.365, -13.946], [-2.235, 5.554, -13.947], [2.233, 5.554, -13.948], [0.0, 4.46, -12.443], [-4.469, 4.46, -12.443], [-2.234, 6.694, -11.172], [-2.234, 2.227, -11.172], [0.0, 6.697, -9.301], [0.0, 2.229, -9.3], [0.0, -0.004, -7.835], [0.0, 4.464, -7.835], [2.234, 4.468, -6.376], [-2.234, 4.468, -6.376], [2.234, 2.234, -4.653], [2.234, 6.702, -4.653], [0.0, 6.702, -2.929], [0.0, 2.234, -2.929], [0.0, 0.0, -1.464], [0.0, 4.468, -1.464], [2.234, 4.468, 0.0], [-2.234, 4.468, 0.0], [2.234, 2.234, 1.724], [2.234, 6.702, 1.724], [0.0, 6.702, 3.447], [0.0, 2.234, 3.447], [0.0, 0.0, 4.912], [0.0, 4.468, 4.912], [2.234, 4.468, 6.376], [-2.234, 4.468, 6.376], [2.238, 2.235, 8.09], [2.24, 6.702, 8.09], [0.005, 6.507, 9.825], [0.005, 2.429, 9.827], [0.005, 8.935, 10.398], [2.212, 4.461, 12.438], [-2.194, 4.462, 12.438], [-2.223, 6.696, 14.05], [2.243, 6.695, 14.05], [0.01, 1.027, 13.929], [0.01, 7.898, 13.935], [0.01, 5.511, 14.083], [0.01, 3.41, 14.093], [-2.252, 4.463, 15.252], [2.272, 4.464, 15.251], [-1.119, 6.698, 16.497], [1.139, 6.698, 16.496], [1.14, 2.228, 16.497], [-1.119, 2.228, 16.498], [0.01, 8.931, 16.447], [0.01, 4.464, 16.491], [-2.221, 4.463, 17.806], [2.242, 4.463, 17.806], [0.01, 3.366, 18.948], [0.01, 7.842, 18.932], [2.244, 6.697, 18.98], [-2.223, 6.697, 18.98], [0.01, 5.561, 18.944], [0.01, 1.086, 18.928], [-2.222, 4.464, 20.218], [2.243, 4.463, 20.218], [1.147, 2.23, 21.431], [1.147, 6.698, 21.431], [-1.126, 2.23, 21.429], [-1.126, 6.698, 21.429], [0.011, 4.464, 21.441], [0.011, 8.932, 21.434], [-2.225, 4.464, 22.648], [2.246, 4.464, 22.648], [0.011, 3.375, 23.946], [0.011, 7.842, 23.945], [2.245, 6.698, 23.883], [-2.223, 6.698, 23.883], [0.011, 5.553, 23.948], [0.011, 1.086, 23.947], [-2.223, 4.464, 25.075], [2.245, 4.464, 25.075]]}}], "notes_on_the_results": {"notes": ["in cell 1 the two interfaces together are rich in the semiconductor's anions, as the search could choose among a face's endings and add atoms; a real contact with fewer to draw on could have another barrier", "the search could add or remove atoms at the chemical potentials given, as if from a reservoir, and the interface energy includes what that gained; had the two crystals been their only source, with pure elements left over or the alloy's proportions shifted, the same cells would give 1.78 J/m², or less if those elements reacted in turn", "along (001) this ordered alloy is a stack of pure planes, and the search tried only three of each face's four endings, so which parent compound's layer meets the contact, and a surplus of up to a plane, may come from that limit or from only a slight preference"]}, "run_times": ["structure search with the learned potential PET-MAD (87 atoms): 541 s on 16 vCPUs (AMD EPYC).", "r²SCAN relaxation in our DFT code (87 atoms): 202 s on 16 vCPUs (Intel Xeon).", "r²SCAN single point in our DFT code (87 atoms): 660 s on 16 vCPUs (Intel Xeon)."]}